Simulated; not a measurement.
{"formula": "SrGa2O4", "space_group": "P2_1/c", "property": "relaxed structure and ground state", "method": {"name": "LDA", "program": "dft", "in_general": "The crystal is relaxed with density functional theory in a plane-wave PAW code, using LDA, the local density approximation, with spin. DFT starts from a learned potential's guess (PET-MAD or PET-OMat) where that lies near the starting structure, and from the starting structure too where the guess goes far. A few collinear magnetic orders are tried wherever a moment survives, and the relaxation keeps the starting symmetry unless such an order lowers it. All this is at 0 K, for perfectly ordered crystals, without zero-point energy, spin–orbit coupling, a Hubbard U or long-range dispersion forces.", "caveats": ["Its PAW files were made for PBE, and in tests two programs' LDA formation energies typically differed by 0.01 eV per atom, and by 0.02 in oxides."]}, "structure": {"cell": {"a": 8.232, "b": 8.852, "c": 10.554, "beta": 93.98}, "sites": [["Sr", "4e", 0.0047, 0.2107, 0.3686], ["Sr", "4e", 0.4625, 0.7347, 0.1526], ["Ga", "4e", 0.1762, 0.054, 0.141], ["Ga", "4e", 0.2227, 0.5648, 0.3702], ["Ga", "4e", 0.2934, 0.109, 0.6215], ["Ga", "4e", 0.3039, 0.5939, 0.8911], ["O", "4e", 0.024, 0.0151, 0.8176], ["O", "4e", 0.1483, 0.2429, 0.0759], ["O", "4e", 0.2154, 0.5656, 0.0437], ["O", "4e", 0.2254, 0.7507, 0.2912], ["O", "4e", 0.2586, 0.5899, 0.5408], ["O", "4e", 0.281, 0.0824, 0.3001], ["O", "4e", 0.3592, 0.056, 0.7857], ["O", "4e", 0.4897, 0.1631, 0.5643]], "relaxed_in": "LDA", "starting_structure": "a calculated one from the Materials Project", "before_relaxation": {"space_group": "P2_1/c", "cell": {"a": 8.396, "b": 9.012, "c": 10.71, "beta": 94}, "sites": [["Sr", "4e", 0.0044, 0.2119, 0.3685], ["Sr", "4e", 0.4641, 0.7375, 0.1508], ["Ga", "4e", 0.1777, 0.056, 0.1397], ["Ga", "4e", 0.2207, 0.5647, 0.3697], ["Ga", "4e", 0.2938, 0.1075, 0.6202], ["Ga", "4e", 0.3044, 0.5945, 0.8899], ["O", "4e", 0.0214, 0.0114, 0.8202], ["O", "4e", 0.1514, 0.244, 0.0754], ["O", "4e", 0.2165, 0.5652, 0.0418], ["O", "4e", 0.2265, 0.7496, 0.2922], ["O", "4e", 0.2607, 0.5858, 0.5396], ["O", "4e", 0.2828, 0.0796, 0.2981], ["O", "4e", 0.3519, 0.0588, 0.7857], ["O", "4e", 0.49, 0.1609, 0.5663]]}}, "values": {"volume_Å3_per_atom": 13.7, "density_g_per_cm3": 5.04, "formation_energy_eV_per_atom": -2.529, "band_gap_eV": 3.27, "least_direct_gap_eV": 3.27, "magnetic_order": "none"}, "notes_on_the_results": {"notes": ["Relaxed SrGa₂O₄: space group P2_1/c, 56 atoms in the primitive cell, 13.70 Å³ per atom, 5.04 g/cm³", "Neighbours: Sr1 has 7 O at 2.45 to 3.00 Å [2 more O at 3.40 to 3.46 Å]. Sr2 has 8 O (6 at 2.42 to 2.72 and 2 at 3.08 to 3.12 Å) [1 more O at 3.65 Å]. Ga1, Ga2, Ga3 and Ga4 have 4 O at 1.82 to 1.85 Å [GaO₄ tetrahedron, angles 100 to 125°]. O1, O5, O7 and O8 have 2 Ga at 1.82 to 1.84 Å (117 to 131° apart) and 2 Sr (1 at 2.42 to 2.52 and 1 at 2.80 to 3.12 Å). O2 has 2 Ga at 1.82 Å (120° apart) and 1 Sr at 2.45 Å. O3, O4 and O6 have 2 Ga at 1.82 to 1.85 Å (111 to 115° apart) and 2 Sr at 2.45 to 2.72 Å. The shortest Ga–Ga distance is 3.03 Å, Sr–Ga 3.19 Å and Sr–Sr 3.84 Å.", "Formation energy: −2.529 eV per atom, from fcc Sr (space group Fm-3m), α-Ga (space group Cmce) and O₂ molecules.", "Magnetism: no moments survive from a start with parallel spins.", "Band gap (LDA): 3.27 eV, direct, at Γ."]}, "run_times": {"this_calculation": ["The learned potential PET-MAD, first guess at the structure, which DFT may not use (56 atoms): 24 s on 4 vCPUs (Intel Xeon).", "LDA single point, 2 runs (56 atoms): 23 s (12 k-points, spin-polarised) and 25 s (54 k-points) on 16 vCPUs (AMD EPYC).", "LDA relaxation (56 atoms, 12 k-points, 6 steps): 17 s on 16 vCPUs (AMD EPYC).", "LDA single point with band energies, 2 runs (56 atoms, 12 k-points): 19 s (bands at 5 k-points) and 30 s (bands at 59 k-points) on 16 vCPUs (AMD EPYC).", "Together these used 32 vCPU-minutes."]}}